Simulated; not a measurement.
{"film": "amorphous Ga–Zn oxide (Ga:Zn = 1:1)", "defect": "an oxygen vacancy", "method": "Plane-wave PAW DFT in VASP 6.6.1, with the potentials In_d, Ga_d_GW, Zn, O and H, at 450 eV, in a periodic amorphous cell of about 72 metal atoms, made self-consistent at the one k-point (¼, ¼, ¼). Each run begins with a rough one in PBEsol, which in a charged cell gives a BRMIX warning, as it starts from neutral atoms. Every run is a single point at a structure that r²SCAN relaxed in our DFT code, in a cell that a learned potential had quenched. A defect's structure is a minimum from a search about one site. It needn't be the lowest there, nor its charge the stable one. The cell has one defect for about 100 O, and a uniform background cancels any charge. Its O are matched to the perfect film's by the least movement, which also names any vacant site, and a distance from the defect is from the nearest of that site and its H. r²SCAN and LAK are meta-GGAs, and HSE06 is a screened hybrid. A quadrupole coupling, as NMR sees it, is C_Q = eQV_zz/h, where V_zz is the largest principal value in size of the electric field gradient at the nucleus, with the atoms at rest and no spin. η is that tensor's asymmetry, from 0 to 1, and near 1 the sign of C_Q means little. Q is 2.85783 for ²H, −25.58 for ¹⁷O, 772 for ¹¹⁵In, 107 for ⁷¹Ga and 122 for ⁶⁷Zn, in mb (Pyykkö, Mol. Phys. 116, 1328, 2018), the last good to 8%. The cores are frozen, so their polarisation is left out. The atoms described are any H, any hydroxyl's O, the nearest metal to any H on metal and, where electrons are trapped, the nearby metal or pair of metals whose spheres gain most s electrons in r²SCAN. Beside an H, those must also match the metals that hold the electrons in our DFT code. If that leaves no O or no metal, the most changed one is added, which is that within 4 Å whose 1s level the defect moves most, up or down. In, Ga and Zn count as bonded to O within 2.65, 2.35 and 2.5 Å, and to H within 2.45, 2.2 and 2.25, and H to O within 1.3.", "film's_making": "The film is modelled by 8 cubic, periodic and stoichiometric cells of 162 atoms, with no surface and no hydrogen of their own. A learned potential cooled each from a melt, at 10 K/ps from 1,900 to 700 K, at no pressure. r²SCAN relaxed the cells to zero pressure, though a cube keeps a shear stress of about 1 GPa, and aged them: it put a vacancy (neutral, and +2) or a proton at each O, or a hydride beside each metal atom, relaxed, undid that and relaxed again, and kept any form that was over 0.04 eV lower with no O–O or metal–metal bond. A wider search can still find lower ones. A sputtered or ALD film isn't made so, and its structure may differ.", "known_errors": "Against PySCF's r²SCAN with all electrons in 11 small molecules, the gradients at In, Ga and Zn were on average 10 to 12% too small with the usual potentials, and 2 to 4% with semicore ones, which free the next s and p shells. With either they were about 4% too small at O, and 3% too large at H. In four cells of amorphous InGaZnO₄, semicore potentials raised In's by 10%, Ga's by 9% and Zn's by 4%. No value here is corrected for that. In five defects' cells with the usual potentials, a cutoff of 600 eV or four k-points moved an element's in r²SCAN by under 1% on average. No larger cell was tried, and no second code has repeated a film.", "lab_check": "Against seven measured couplings of Zn, Ga and O in crystalline oxides and hydroxides, r²SCAN's median miss was 20%, which misses our bar of 15%, LAK's 20% and HSE06's 18%. r²SCAN's were 20 to 26% too small at three Ga, 43% at the one Zn, and up to 17% too large at three O. With semicore potentials, which we tried afterwards, its median miss was 18%. We found none at In or H, or in a film.", "series": "Quadrupole couplings: oxygen vacancies in amorphous Ga–Zn oxide (Ga:Zn = 1:1)", "cell": {"name": "cell 5, site 85", "atoms_with_no_defect": "Ga36 Zn36 O90", "side_Å": 12.7, "film's_density_g/cm³": 5.17}, "charge": "0", "metals_about_the_vacant_site_in_the_perfect_film": "Ga2Zn", "atoms_within_4_Å_of_the_defect_or_described_below,_by_their_numbers_in_this_cell,_xyz_in_Å": "the vacant site: 0.00 0.00 0.00; Ga 28: 0.88 0.80 0.16; Ga 9: 0.30 -0.99 -1.38; O 103: 1.43 0.56 1.95; O 127: -2.56 0.31 0.40; Zn 58: -0.36 -0.77 2.55; O 130: 0.88 2.60 -0.09; O 72: -1.38 -0.78 -2.29; O 143: 1.14 -2.54 -0.90; O 74: 0.84 -2.09 1.98; O 117: -1.37 -2.73 -0.07; O 86: 1.01 -0.11 -2.90; Ga 7: -2.66 -1.55 0.45; O 145: -1.60 2.15 -1.80; Zn 64: -0.68 0.97 -3.10; Ga 5: 0.24 -3.40 0.63; Ga 34: -3.04 1.40 -0.98; O 138: 3.22 0.64 -1.23; Zn 62: 2.58 -1.11 2.11; O 73: -2.33 -1.42 2.34; O 124: -1.13 1.05 3.27; Zn 45: -2.74 0.55 2.34; Zn 54: -0.51 3.52 -1.01", "nuclei": [{"nucleus": "¹⁷O of atom 138", "is": "the most changed O within 4 Å", "neighbours_(and_how_many_O_each_metal_has)": "Ga at 1.86 Å (4 O), Ga at 1.88 Å (4 O), Zn at 2.04 Å (4 O)", "from_the_defect_Å": 3.5, "in_the_perfect_film": "Ga at 1.92 Å (4 O), Ga at 1.95 Å (4 O), Ga at 1.98 Å (4 O), Zn at 2.22 Å (4 O)", "moved_from_there_Å": 0.21, "in_the_perfect_film_in_r²SCAN": {"C_Q_MHz": 3.7, "η": 0.74}, "C_Q_MHz": {"r²SCAN": 4.06, "LAK": 3.91, "HSE06": 4.18}, "η": {"r²SCAN": 0.28, "LAK": 0.26, "HSE06": 0.31}}, {"nucleus": "⁷¹Ga of atom 28", "is": "a metal with a share of the trapped electrons", "neighbours": "O at 1.82 and 1.89 Å; nearest metal Ga at 2.43 Å", "from_the_defect_Å": 1.2, "in_the_perfect_film": "O at 1.81, 1.82, 1.88 and 1.95 Å; nearest metal Zn at 2.93 Å", "moved_from_there_Å": 0.67, "s_electrons_gained_in_r²SCAN": 0.2, "in_the_perfect_film_in_r²SCAN": {"C_Q_MHz": -17.8, "η": 0.64}, "C_Q_MHz": {"r²SCAN": 54.1, "LAK": 55.2, "HSE06": 55.8}, "η": {"r²SCAN": 0.7, "LAK": 0.72, "HSE06": 0.71}}, {"nucleus": "⁷¹Ga of atom 9", "is": "a metal with a share of the trapped electrons", "neighbours": "O at 1.83, 1.90 and 1.91 Å; nearest metal Ga at 2.43 Å", "from_the_defect_Å": 1.72, "in_the_perfect_film": "O at 1.85, 1.85, 1.89, 1.92 and 2.18 Å; nearest metal Zn at 2.85 Å", "moved_from_there_Å": 0.34, "s_electrons_gained_in_r²SCAN": 0.07, "in_the_perfect_film_in_r²SCAN": {"C_Q_MHz": -17.2, "η": 0.46}, "C_Q_MHz": {"r²SCAN": 17.4, "LAK": 18.3, "HSE06": 18.1}, "η": {"r²SCAN": 0.83, "LAK": 0.69, "HSE06": 0.84}}], "other_atoms_within_4_Å": {"columns": "the atom (and its neighbours), its distance from the defect in Å, C_Q in MHz in the perfect film in r²SCAN, the same here in r²SCAN, LAK and HSE06, and η here in r²SCAN", "rows": ["O 103 (Ga2Zn2) 2.48 3.59 -3.08 -2.90 -3.23 0.49", "O 127 (Ga2Zn) 2.61 4.92 4.16 3.85 4.35 0.87", "Zn 58 (5 O) 2.69 20.1 -29.6 -30.0 -30.5 0.75", "O 130 (GaZn2) 2.75 -3.87 3.60 -3.28 3.81 0.96", "O 72 (Ga2Zn) 2.78 5.06 5.20 4.88 5.39 0.75", "O 143 (Ga2Zn) 2.93 -3.97 -4.56 -4.31 -4.71 0.96", "O 74 (GaZn3) 3.00 3.30 2.86 2.74 2.93 0.41", "O 117 (Ga2Zn, was Ga3Zn) 3.05 3.16 4.23 3.95 4.39 0.61", "O 86 (Ga2Zn) 3.07 4.59 4.78 4.42 4.97 0.44", "Ga 7 (4 O) 3.11 35.3 32.0 32.1 33.1 0.39", "O 145 (GaZn2) 3.22 4.70 4.68 4.37 4.82 0.51", "Zn 64 (4 O) 3.32 32.4 35.7 36.5 36.0 0.26", "Ga 5 (5 O) 3.46 16.7 10.0 10.0 10.3 0.41", "Ga 34 (4 O) 3.48 15.8 14.4 14.4 14.8 0.43", "Zn 62 (4 O) 3.51 16.3 17.6 17.8 17.9 0.48", "O 73 (GaZn3) 3.60 -3.76 -3.68 -3.51 -3.79 0.47", "O 124 (GaZn3) 3.62 3.78 4.04 3.75 4.21 0.52", "Zn 45 (4 O) 3.64 26.8 24.2 24.6 24.7 0.68", "Zn 54 (4 O) 3.69 30.3 26.5 27.0 27.1 0.47"]}, "run_times": ["r²SCAN ground state, with core levels and field gradients, in VASP, 2 runs (161 to 162 atoms): 502 to 818 s each on 16 vCPUs (AMD EPYC).", "LAK ground state, with core levels and field gradients, in VASP (161 atoms): 411 s on 16 vCPUs (AMD EPYC).", "HSE06 ground state, with core levels and field gradients, in VASP (161 atoms): 3,702 s on 16 vCPUs (AMD EPYC)."]}